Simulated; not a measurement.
{"formula": "LiTaO3", "space_group": "R3c", "property": "sound speeds, the Debye temperature, and rough estimates of the thermal conductivity", "method": {"name": "Christoffel's equation for sound, starting from the crystal as relaxed in AM05", "program": "VASP 6.6.1", "run_in": "AM05", "by_quantity": ["Debye temperature, longitudinal speed of sound, transverse speed of sound: AM05, from the elastic constants"], "in_general": "The elastic constants, from strained cells in the ground state's own method, give the speeds and the Debye temperature. Cahill's model gives the conductivity of a glass, and Slack's formula a rough one for the crystal, with no scattering calculated and the anharmonicity guessed from Poisson's ratio. In our test on 51 measured crystals, with r²SCAN's elastic constants, Slack's was typically off by a factor of 2.6, either way. The ground state's own program gives the stresses. Our own scripts fit the elastic constants to them, and apply the published formulas."}, "structure": {"cell": {"a": 5.155, "c": 13.798}, "sites": [["Li", "6a", 0, 0, 0], ["Ta", "6a", 0, 0, 0.2168], ["O", "18b", 0.0503, 0.3434, 0.2863]], "relaxed_in": "AM05", "starting_structure": "a measured one from the Crystallography Open Database"}, "values": {"longitudinal_sound_speed_of_a_polycrystal_in_km/s": 5.67, "shear_sound_speed_of_a_polycrystal_in_km/s": 3.42, "Debye_mean_of_the_sound_speeds_in_km/s": 3.78, "highest_sound_speed_in_any_direction_in_km/s": 5.99, "lowest_sound_speed_in_any_direction_in_km/s": 3.3, "acoustic_impedance_of_a_polycrystal_in_MRayl": 42.0, "Debye_temperature_from_the_elastic_constants_in_K": 513, "least_lattice_thermal_conductivity_at_300_K_by_Cahill's_model_in_W/(m_K)": 1.23, "lattice_thermal_conductivity_at_300_K_by_Slack's_formula_in_W/(m_K)": 18.2}, "notes_on_the_results": {"notes": ["Sound, from the elastic constants by VASP's AM05: in a polycrystal 5.67 km/s lengthwise and 3.42 in shear, from a bulk modulus of 123 GPa, a shear modulus of 86.7 GPa and a density of 7.40 g/cm³. Its acoustic impedance is 42.0 MRayl.", "The three waves' speeds in km/s are 5.49, 3.60 and 3.31 along a; 5.99, 3.46 and 3.46 along c. Over all directions they range from 3.30 to 5.99.", "Debye temperature: 513 K, from a mean speed of 3.78 km/s, which is over the single crystal's directions and weights the slowest waves most.", "Cahill's model gives 1.23 W/(m K) at 300 K for the conductivity that its lattice would have as a glass, which is roughly the least that it could have.", "Slack's formula gives 18 W/(m K) at 300 K, for 10 atoms in the primitive cell and a Grüneisen parameter of 1.34, which is only guessed from Poisson's ratio, 0.21. No scattering of phonons was calculated."]}, "run_times": {"this_calculation": ["The learned potential PET-OMat, finite-difference Hessian to precondition DFT's relaxation, 5 runs (10 atoms): 10 to 12 s each on 4 vCPUs (AMD EPYC), summing to 55 s.", "VASP, AM05 relaxation in a fixed cell for the elastic constants, 5 runs (10 atoms, 6×6×6 k-mesh): from 1.9 min (2 steps) to 4.1 min (4 steps) on 16 vCPUs, summing to 15 min.", "Together these used 4.1 vCPU-hours."]}}